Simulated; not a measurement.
{"formula": "YHPo", "space_group": "P-6m2", "property": "spin–orbit splittings at the band edges", "method": {"name": "r²SCAN with spin–orbit coupling", "program": "dft", "known_error": "In our tests on 11 semiconductors with no atom heavier than tellurium, r²SCAN's split-off energies were typically 5% under the measured ones (in Carrier and Wei, arXiv:cond-mat/0403409), while its gaps are usually too narrow, and its spin splittings have had only one test against measurement (Sakano et al., arXiv:1205.3005)."}, "notes": ["The bands, and so the gap, were made self-consistent with spin–orbit coupling, with no atom moved.", "Coordinates of k are in the reciprocal axes of the conventional cell.", "The remaining notes are on the crystal's structure and ground state.", "Nearly all the compounds of Po from which the hull is built are copies of like elements' compounds, so a missing competing phase is likelier than usual.", "Without spin–orbit coupling, the gap in r²SCAN of a compound of Pb, Bi or Po can be far wider than the real one, as it is in PbTe and Bi₂Te₃.", "With spin–orbit coupling a gap in r²SCAN is usually too narrow, so it needn't be nearer the real one than the gap without."], "values": {"r²SCAN_gap_without_the_coupling_eV": 1.87, "r²SCAN_gap_with_the_coupling_eV": 1.37, "valence_top_at": "near k = (0, 0, 0.49)", "conduction_bottom_at": "near k = (0, 0, 0.49)", "valence_split_off_energy_eV": 2.02, "valence_spin_splitting_meV": 1, "valence_spin_splitting_coefficient_α_eV_Å": 0.06, "conduction_spin_splitting_meV": 0, "conduction_spin_splitting_coefficient_α_eV_Å": "under 0.05"}, "structure": {"cell": {"a": 4.071, "c": 4.364}, "sites": [["Y", "1a", 0, 0, 0], ["H", "1c", "1/3", "2/3", 0], ["Po", "1f", "2/3", "1/3", 0.5]], "relaxed_in": "r²SCAN", "starting_structure": "a guess, made by putting other elements into another crystal's structure, with its cell estimated from like compounds, by learned potentials and a fit to DFT's volumes"}, "ground_state": {"method": "r²SCAN", "program": "dft", "energy_above_hull_meV_per_atom": 0, "magnetic_order": "none"}, "notes_on_the_results": {"notes": ["Without the coupling, the valence edge at A has three levels within 159 meV. With it, the second pair of levels there lies 78 meV lower than the first, and the third 2.07 eV lower. That fits one threefold level which the crystal field has split, with a split-off energy of 2.02 eV, though the levels' orbitals weren't examined.", "Without the coupling, the conduction edge isn't a threefold level that lies clear of the other bands, so it gets no split-off energy.", "Spins at the valence edge: the band's two branches lie within 1 meV of each other. Near A they part by 2αk, with a linear coefficient α of 0.06 eV Å along [0 0 1] and next to nothing across it. The two branches carry next to no spin.", "Spins at the conduction edge: the band's two branches lie within 1 meV of each other. Near A they have no splitting that is linear in k, or one with a coefficient under 0.05 eV Å. The fit gives about 0.044, which is too small to be resolved here."]}, "run_times": {"this_property": ["r²SCAN+SOC single point with band energies (3 atoms, 6×6×6 k-mesh, with a search for the band edges over many further k-points): 35 s on 4 vCPUs (Intel Xeon)."]}}